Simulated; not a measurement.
{"formula": "HfTaMoO6", "space_group": "P-31c", "property": "dielectric response", "method": {"name": "r²SCAN+U (U = 2.7 eV on Mo) finite displacements for the vibrations and the Born charges, by forces and Berry phases, and HSE06 perturbation theory for the electronic permittivity, at 0 K, in its magnetic order", "program": "dft", "known_error": "In our tests of this method on magnetic insulators in which HSE06 gave a value, most of them with a U, the electronic permittivity was typically 5% from the measured one (12 crystals, whose mean errors reached 10%), and the static one typically 7% (15, many measured at room temperature, whose mean errors reached 21%), but no tested crystal had a moment on a 4d or 5d metal."}, "notes": ["Perturbation theory here doesn't take r²SCAN with spin, so the electronic permittivity is HSE06's, on the same structure.", "The indices and the reflectance, at normal incidence, hold well below the gap and above the vibrations, and the polarisability is by Clausius and Mossotti's relation. A single permittivity is a mean over directions, and the single index and the reflectance follow from the mean electronic permittivity. The principal indices are listed lowest first, and the birefringence is their spread.", "Tensors have x along a and y in the plane of a and b, and a Born tensor is that of the atom at its site's listed position, with a row for each direction of the field.", "The listed frequencies are harmonic, at Γ and transverse, with each degenerate set given once. Stability away from Γ wasn't calculated.", "The values leave out spin–orbit coupling.", "The remaining notes are on the crystal's structure and ground state.", "The gap in r²SCAN+U may be too narrow, but a U on Mo or W can also open a gap in a crystal that is really a metal.", "r²SCAN+U can choose the wrong magnetic order, or give one to a crystal that really has none."], "values": {"static_permittivity": 21.7, "electronic_permittivity": 4.94, "ionic_permittivity": 16.8, "refractive_index": 2.22, "principal_refractive_indices": [2.122, 2.271, 2.271], "birefringence": 0.149, "reflectance_below_the_gap": 0.144, "electronic_polarisability_Å3_per_formula_unit": 14.7, "static_permittivity_tensor": [[26.5, 0, 0], [0, 26.5, 0], [0, 0, 12.2]], "electronic_permittivity_tensor": [[5.16, 0, 0], [0, 5.16, 0], [0, 0, 4.5]], "born_charges_e": [{"site": "Hf", "mean": 5.29, "tensor": [[6.12, 0, 0], [0, 6.12, 0], [0, 0, 3.62]]}, {"site": "Ta", "mean": 6.78, "tensor": [[7.54, 0, 0], [0, 7.54, 0], [0, 0, 5.24]]}, {"site": "Mo", "mean": 3.93, "tensor": [[3.87, -0.16, 0], [0.16, 3.87, 0], [0, 0, 4.05]]}, {"site": "O", "mean": -2.67, "tensor": [[-2.92, -0.49, 0.35], [-0.46, -2.93, -1.15], [0.32, -1.26, -2.15]]}], "infrared_active_frequencies_cm-1": [68, 168, 204, 222, 230, 272, 281, 283, 423, 434, 452, 488, 535, 580], "permittivity_that_each_adds": [0.04, 0.39, 1.91, 0.51, 0.38, 0.02, 8.91, 0.46, 1.85, 0.84, 1.14, 0.01, 0.33, 0.01], "other_optical_frequencies_cm-1": [42, 98, 127, 222, 229, 282, 300, 339, 367, 405, 409, 448, 488, 564, 615, 640, 651, 691, 745, 748], "highest_polar_longitudinal_frequency_cm-1": 712}, "structure": {"cell": {"a": 5.299, "c": 8.931}, "sites": [["Hf", "2c", "1/3", "2/3", 0.25], ["Ta", "2d", "2/3", "1/3", 0.25], ["Mo", "2b", 0, 0, 0], ["O", "12i", 0.0133, 0.3513, 0.6314]], "relaxed_in": "r²SCAN+U (U = 2.7 eV on Mo)", "starting_structure": "a calculated one from the Alexandria database"}, "ground_state": {"method": "r²SCAN+U", "program": "dft", "energy_above_hull_meV_per_atom": 101, "magnetic_order": "antiferromagnetic"}, "notes_on_the_results": {"notes": ["Of the 16.8 that the ions add to the mean permittivity, 8.91 comes from the vibration at 281 cm⁻¹ (kinetic energy 73% O and 25% Mo), 1.91 from that at 204 cm⁻¹ (47% Hf, 34% Mo and 19% O) and 1.85 from that at 423 cm⁻¹ (98% O). The lowest vibration that adds 0.1 or more is at 168 cm⁻¹ (70% Mo and 21% O), and adds 0.39. The polar vibrations' mean frequency, weighted by what each adds and taken over inverse squares, is 278 cm⁻¹. That leaves out those under 168 cm⁻¹, which together add only 0.04.", "The lowest optical vibration's kinetic energy is 62% Hf and 36% Ta, and the highest one's 100% O.", "The structure's symmetry forbids piezoelectricity.", "For comparison, the crystal was relaxed again and calculated wholly in PBEsol, with a U of 4.38 eV on Mo. Its volume there is 1.0% smaller. Its gap on the k-mesh is then 2.70 eV. That gives a mean electronic permittivity of 5.51 and a static one of 22.5, with the lowest vibration at 42 cm⁻¹. That relaxation, and any run in PBEsol with phonons or Berry phases, count in this record's times, but not in its values."]}, "run_times": {"this_property": ["r²SCAN+U finite-difference Γ-point phonons with their ground state (18 atoms, 48 k-points, spin-polarised): 93 s on 16 vCPUs (AMD EPYC).", "r²SCAN+U single point with Berry-phase polarisation (18 atoms, 75 k-points, spin-polarised): 50 s on 4 vCPUs (Intel Xeon).", "r²SCAN+U single point with Berry-phase polarisation, 9 runs (18 atoms, 75 k-points, spin-polarised): 14 to 48 s each on 16 vCPUs, summing to 4.6 min.", "HSE06 single point (18 atoms, 18 k-points, spin-polarised): 13 s on 16 vCPUs (AMD EPYC).", "HSE06 DFPT permittivity and Born charges with their ground state (18 atoms, 18 k-points, further k-points of its own for the field's response, spin-polarised): 2.6 min on 16 vCPUs (AMD EPYC).", "PBEsol+U single point (18 atoms, 48 k-points, spin-polarised): 35 s on 4 vCPUs (Intel Xeon).", "PBEsol+U single point (18 atoms, 245 k-points, spin-polarised): 11 s on 16 vCPUs (AMD EPYC).", "PBEsol+U relaxation (18 atoms, 48 k-points, spin-polarised, 5 steps): 8 s on 16 vCPUs (AMD EPYC).", "PBEsol+U single point with band energies, 3 runs (18 atoms, 245 k-points, spin-polarised): from 15 s (bands at 42 k-points) to 17 s (bands at 74 k-points) on 16 vCPUs (AMD EPYC), summing to 48 s.", "PBEsol+U DFPT Γ-point phonons, permittivity and Born charges with their ground state (18 atoms, 75 k-points, further k-points of its own for the field's response, spin-polarised): 91 s on 16 vCPUs (Intel Xeon).", "Together these used 3.2 vCPU-hours."]}}